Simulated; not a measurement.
{"formula": "Cs2HoTmSe4", "space_group": "P2/m", "property": "orbital make-up of the electronic states", "method": {"name": "r²SCAN+rVV10, with Löwdin's projections of the states", "program": "our DFT code", "known_error": "In our tests on 61 crystals, our DFT code and VASP agreed within 0.05 eV on a centre and 1 point on a share nine times in ten, but another choice of orbitals often changes a share by 10 to 60% of itself, and typically moves a centre by 0.1 eV, or by 0.3 for an early metal's d and 0.7 for a metal's p."}, "notes": ["Our DFT code projects the states on free atoms' orbitals, made orthogonal by Löwdin's method, and our own script averages over energy, so counts and shares are approximate.", "A shell's centre is the mean energy of the middle 80% of its filled states, over all its element's atoms, and its marks are the means around their 10% and 90% points. Its count includes its share of the bonds, so a formally empty shell has one too.", "Energies are from the valence-band top, and states are counted down to −17 eV. A shell may have gaps between its marks, so its centre is a mean and needn't be a level. Weight in a distant band can pull a mark far out, and the centre too.", "The shares of the highest filled and the lowest empty state are means over any states that are degenerate with them. Those within 0.3 eV can differ, since a flatter band nearby can outweigh that state.", "The rest of the states lies in shells that aren't named, such as most elements' outer s, or in no orbital, as between the atoms. Most metals' empty p shells aren't projected on, so their neighbours' counts and shares take in part of that weight.", "The empty d shell of Cs isn't projected on, so the other atoms' shares take in part of that weight.", "The d shells of Ho and Tm are wide enough to take in part of the neighbours' states, so their weight in the filled states can be too high.", "These states are calculated without spin–orbit coupling, which would split Cs 5p and Se 4p.", "The remaining notes are on the crystal's structure and ground state.", "Ho and Tm are calculated as trivalent, with their 4f electrons held in the core, so those moments and levels are left out. Their PAW files are pslibrary's, regenerated with an added f projector that was set by agreement with VASP.", "Tm's empty 4f level may really lie below the conduction band, and narrow the gap.", "The gap in r²SCAN+rVV10 is usually too narrow, unless a real 4f level lies inside it."], "values": {"filled_shells": {"Cs 5p": {"electrons_per_atom": 6.0, "centre_eV": -8.41, "lower_mark_eV": -8.9, "upper_mark_eV": -8.1}, "Ho 5d": {"electrons_per_atom": 1.8, "centre_eV": null, "lower_mark_eV": null, "upper_mark_eV": -1.1}, "Tm 5d": {"electrons_per_atom": 1.8, "centre_eV": null, "lower_mark_eV": null, "upper_mark_eV": -1.1}, "Se 4p": {"electrons_per_atom": 4.9, "centre_eV": -1.58, "lower_mark_eV": -2.8, "upper_mark_eV": -0.6}}, "shares_within_0.3_eV_of_the_valence_band_top_percent": {"Se 4p": 95, "Ho 5d": 1, "Tm 5d": 1, "the rest": 3}, "shares_within_0.3_eV_of_the_conduction_band_bottom_percent": {"Ho 5d": 32, "Tm 5d": 29, "Se 4p": 6, "the rest": 34}, "shares_of_the_highest_filled_state_percent": {"Se 4p": 99, "the rest": 1}, "shares_of_the_lowest_empty_state_percent": {"Ho 5d": 32, "Tm 5d": 28, "Se 4p": 4, "the rest": 35}}, "structure": {"cell": {"a": 7.214, "b": 4.166, "c": 8.643, "beta": 106.15}, "sites": [["Cs", "1a", 0, 0, 0], ["Cs", "1e", 0.5, 0.5, 0], ["Ho", "1f", 0, 0.5, 0.5], ["Tm", "1g", 0.5, 0, 0.5], ["Se", "2m", 0.2304, 0, 0.6854], ["Se", "2n", 0.2736, 0.5, 0.3154]], "relaxed_in": "r²SCAN+rVV10", "starting_structure": "a calculated one from the Alexandria database"}, "ground_state": {"method": "r²SCAN+rVV10", "program": "our DFT code", "energy_above_hull_meV_per_atom": 1, "magnetic_order_without_4f_moments": "none"}, "notes_on_the_results": {"notes": ["Part of Ho 5d lies far down, among the s bands, which pull its lower mark down to −11.3 eV, and can pull its centre too, which comes out at −2.78 eV, so neither is given as a value.", "Part of Tm 5d lies far down, among the s bands, which pull its lower mark down to −11.5 eV, and can pull its centre too, which comes out at −2.86 eV, so neither is given as a value.", "The highest energy at which Cs 5p holds most of the states is −7.98 eV, and the next band begins 4.50 eV above that."]}, "run_times": {"this_property": ["Our DFT code, r²SCAN+rVV10 single point with density of states (8 atoms, 72 k-points, 728-point k-mesh for the density of states): 30 s on 16 vCPUs (Intel Xeon)."]}}